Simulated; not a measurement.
{"series": "Responses to fields and strains: HfO2 with n La on cation sites and n H on anion sites, in a cell of 32 formula units, stress-free", "what_changes": "the number n", "about": "These values are gathered from the members' own records, and the series may have further members that aren't given here. A pair of members is compared in the methods that have both. The methods disagree on it if two put it in opposite orders, each by more than any stated margin, and it's otherwise too close to tell if one is within that margin. Signs are counted likewise. A percentage is null where the mean size is within the margin. Agreement between methods doesn't show that they're right.", "quantities": [{"quantity": "the polar phase's mean static permittivity", "methods_and_checks": ["DFT, for one domain at 0 K, from structures that the learned potential PET-MAD proposed. Each functional has its own relaxations. Against measurements, the static permittivity of stress-free cells in r²SCAN+rVV10 had errors of −31 to +145% (8 values) in HfO2 and its alloys and −11 to +27% (6 values) in ZrO2 and its alloys."], "members": [{"member": "n = 0 (Hf32O64)", "r²SCAN+rVV10": 20.9, "r²SCAN": 21.6, "PBEsol": 22.3, "LDA": 21.1, "HSE06": 20.8}, {"member": "n = 1 (Hf31LaO63H)", "r²SCAN+rVV10": 21.1, "r²SCAN": 21.8, "PBEsol": 22.5, "LDA": 21.3, "HSE06": 21.0}, {"member": "n = 2 (Hf30La2O62H2)", "r²SCAN+rVV10": 21.3, "r²SCAN": 22.0, "PBEsol": 22.6, "LDA": 21.4, "HSE06": 21.2}], "agreement": {"margin": 0.2, "all methods": {"on_each_member's_sign": {"agree": 3, "disagree": 0}, "on_each_pair's_order": {"agree": 1, "disagree": 0, "too_close_to_tell": 2}}, "r²SCAN against r²SCAN+rVV10": {"on_each_member's_sign": {"agree": 3, "disagree": 0}, "on_each_pair's_order": {"agree": 1, "disagree": 0, "too_close_to_tell": 2}, "mean_difference": 0.7, "mean_absolute_difference_as_percent_of_the_mean_size": 3.3, "mean_absolute_difference_in_changes_between_members_as_percent_of_their_mean_size": 0.0}, "PBEsol against r²SCAN+rVV10": {"on_each_member's_sign": {"agree": 3, "disagree": 0}, "on_each_pair's_order": {"agree": 1, "disagree": 0, "too_close_to_tell": 2}, "mean_difference": 1.37, "mean_absolute_difference_as_percent_of_the_mean_size": 6.5, "mean_absolute_difference_in_changes_between_members_as_percent_of_their_mean_size": 25.0}, "LDA against r²SCAN+rVV10": {"on_each_member's_sign": {"agree": 3, "disagree": 0}, "on_each_pair's_order": {"agree": 1, "disagree": 0, "too_close_to_tell": 2}, "mean_difference": 0.167, "mean_absolute_difference_as_percent_of_the_mean_size": 0.8, "mean_absolute_difference_in_changes_between_members_as_percent_of_their_mean_size": 25.0}, "HSE06 against r²SCAN+rVV10": {"on_each_member's_sign": {"agree": 3, "disagree": 0}, "on_each_pair's_order": {"agree": 1, "disagree": 0, "too_close_to_tell": 2}, "mean_difference": -0.1, "mean_absolute_difference_as_percent_of_the_mean_size": 0.5, "mean_absolute_difference_in_changes_between_members_as_percent_of_their_mean_size": 0.0}}}, {"quantity": "the polar phase's e33, in C/m²", "methods_and_checks": ["DFT, for one domain at 0 K, from structures that the learned potential PET-MAD proposed. Each functional has its own relaxations. Signs are for an axis along the polarisation, as counted from the fluorite structure. This quantity wasn't checked against measurements in HfO2 or ZrO2."], "members": [{"member": "n = 0 (Hf32O64)", "r²SCAN+rVV10": -1.4, "r²SCAN": -1.27, "PBEsol": -1.34, "LDA": -1.47, "HSE06": -1.3}, {"member": "n = 1 (Hf31LaO63H)", "r²SCAN+rVV10": -1.42, "r²SCAN": -1.3, "PBEsol": -1.36, "LDA": -1.49, "HSE06": -1.32}, {"member": "n = 2 (Hf30La2O62H2)", "r²SCAN+rVV10": -1.46, "r²SCAN": -1.34, "PBEsol": -1.38, "LDA": -1.52, "HSE06": -1.34}], "agreement": {"margin": 0.015, "all methods": {"on_each_member's_sign": {"agree": 3, "disagree": 0}, "on_each_pair's_order": {"agree": 3, "disagree": 0}}, "r²SCAN against r²SCAN+rVV10": {"on_each_member's_sign": {"agree": 3, "disagree": 0}, "on_each_pair's_order": {"agree": 3, "disagree": 0}, "mean_difference": 0.123, "mean_absolute_difference_as_percent_of_the_mean_size": 8.6, "mean_absolute_difference_in_changes_between_members_as_percent_of_their_mean_size": 16.7}, "PBEsol against r²SCAN+rVV10": {"on_each_member's_sign": {"agree": 3, "disagree": 0}, "on_each_pair's_order": {"agree": 3, "disagree": 0}, "mean_difference": 0.0667, "mean_absolute_difference_as_percent_of_the_mean_size": 4.7, "mean_absolute_difference_in_changes_between_members_as_percent_of_their_mean_size": 33.3}, "LDA against r²SCAN+rVV10": {"on_each_member's_sign": {"agree": 3, "disagree": 0}, "on_each_pair's_order": {"agree": 3, "disagree": 0}, "mean_difference": -0.0667, "mean_absolute_difference_as_percent_of_the_mean_size": 4.7, "mean_absolute_difference_in_changes_between_members_as_percent_of_their_mean_size": 16.7}, "HSE06 against r²SCAN+rVV10": {"on_each_member's_sign": {"agree": 3, "disagree": 0}, "on_each_pair's_order": {"agree": 3, "disagree": 0}, "mean_difference": 0.107, "mean_absolute_difference_as_percent_of_the_mean_size": 7.5, "mean_absolute_difference_in_changes_between_members_as_percent_of_their_mean_size": 33.3}}}, {"quantity": "the polar phase's d33 with its plane clamped, in pm/V", "methods_and_checks": ["DFT, for one domain at 0 K, from structures that the learned potential PET-MAD proposed. Each functional has its own relaxations. Signs are for an axis along the polarisation, as counted from the fluorite structure. This quantity wasn't checked against measurements in HfO2 or ZrO2."], "members": [{"member": "n = 0 (Hf32O64)", "r²SCAN+rVV10": -3.42, "r²SCAN": -3.1, "PBEsol": -3.42, "LDA": -3.64, "HSE06": -3.11}, {"member": "n = 1 (Hf31LaO63H)", "r²SCAN+rVV10": -3.64, "r²SCAN": -3.31, "PBEsol": -3.61, "LDA": -3.83, "HSE06": -3.29}, {"member": "n = 2 (Hf30La2O62H2)", "r²SCAN+rVV10": -3.92, "r²SCAN": -3.58, "PBEsol": -3.86, "LDA": -4.11, "HSE06": -3.53}], "agreement": {"margin": 0.05, "all methods": {"on_each_member's_sign": {"agree": 3, "disagree": 0}, "on_each_pair's_order": {"agree": 3, "disagree": 0}}, "r²SCAN against r²SCAN+rVV10": {"on_each_member's_sign": {"agree": 3, "disagree": 0}, "on_each_pair's_order": {"agree": 3, "disagree": 0}, "mean_difference": 0.33, "mean_absolute_difference_as_percent_of_the_mean_size": 9.0, "mean_absolute_difference_in_changes_between_members_as_percent_of_their_mean_size": 4.0}, "PBEsol against r²SCAN+rVV10": {"on_each_member's_sign": {"agree": 3, "disagree": 0}, "on_each_pair's_order": {"agree": 3, "disagree": 0}, "mean_difference": 0.03, "mean_absolute_difference_as_percent_of_the_mean_size": 0.8, "mean_absolute_difference_in_changes_between_members_as_percent_of_their_mean_size": 12.0}, "LDA against r²SCAN+rVV10": {"on_each_member's_sign": {"agree": 3, "disagree": 0}, "on_each_pair's_order": {"agree": 3, "disagree": 0}, "mean_difference": -0.2, "mean_absolute_difference_as_percent_of_the_mean_size": 5.5, "mean_absolute_difference_in_changes_between_members_as_percent_of_their_mean_size": 6.0}, "HSE06 against r²SCAN+rVV10": {"on_each_member's_sign": {"agree": 3, "disagree": 0}, "on_each_pair's_order": {"agree": 3, "disagree": 0}, "mean_difference": 0.35, "mean_absolute_difference_as_percent_of_the_mean_size": 9.6, "mean_absolute_difference_in_changes_between_members_as_percent_of_their_mean_size": 16.0}}}, {"quantity": "the tetragonal phase's mean static permittivity", "methods_and_checks": ["DFT, for one domain at 0 K, from structures that the learned potential PET-MAD proposed. Each functional has its own relaxations. Against measurements, the static permittivity of stress-free cells in r²SCAN+rVV10 had errors of −31 to +145% (8 values) in HfO2 and its alloys and −11 to +27% (6 values) in ZrO2 and its alloys."], "members": [{"member": "n = 0 (Hf32O64)", "r²SCAN+rVV10": 79.6, "r²SCAN": 122.1, "PBEsol": 85.4, "LDA": 56.2, "HSE06": 81.3}, {"member": "n = 1 (Hf31LaO63H)", "note": "In r²SCAN+rVV10, r²SCAN, PBEsol and HSE06 the tetragonal cell has distorted with the cell's own period, and only 61 to 77% of the Hf and Zr that could have eight bonds keep them. That can halve its permittivity. The other methods are in a less distorted form. In r²SCAN+rVV10 the tetragonal cell would deform if it were wholly free, so its permittivity is only that of a held cell. The other methods weren't tested for that. The tetragonal phase's ions don't respond linearly to fields of ±1 MV/cm in r²SCAN+rVV10, so its linear values may hold only for much smaller ones.", "PBEsol": 80.1, "LDA": 61.2, "HSE06": 65.1}, {"member": "n = 2 (Hf30La2O62H2)", "note": "In every method the tetragonal cell has distorted with the cell's own period, and only 40 to 70% of the Hf and Zr that could have eight bonds keep them. That can halve its permittivity.", "r²SCAN+rVV10": 41.2, "r²SCAN": 50.8, "PBEsol": 38.2, "LDA": 37.8, "HSE06": 34.4}]}, {"quantity": "the monoclinic phase's mean static permittivity", "methods_and_checks": ["DFT, for one domain at 0 K, from structures that the learned potential PET-MAD proposed. Each functional has its own relaxations. Against measurements, the static permittivity of stress-free cells in r²SCAN+rVV10 had errors of −31 to +145% (8 values) in HfO2 and its alloys and −11 to +27% (6 values) in ZrO2 and its alloys."], "members": [{"member": "n = 0 (Hf32O64)", "r²SCAN+rVV10": 17.3, "r²SCAN": 17.6, "PBEsol": 18.2, "LDA": 17.5, "HSE06": 17.0}, {"member": "n = 1 (Hf31LaO63H)", "r²SCAN+rVV10": 17.6, "r²SCAN": 18.0, "PBEsol": 18.6, "LDA": 17.8, "HSE06": 17.3}, {"member": "n = 2 (Hf30La2O62H2)", "r²SCAN+rVV10": 18.0, "r²SCAN": 18.4, "PBEsol": 18.9, "LDA": 18.1, "HSE06": 17.7}], "agreement": {"margin": 0.2, "all methods": {"on_each_member's_sign": {"agree": 3, "disagree": 0}, "on_each_pair's_order": {"agree": 3, "disagree": 0}}, "r²SCAN against r²SCAN+rVV10": {"on_each_member's_sign": {"agree": 3, "disagree": 0}, "on_each_pair's_order": {"agree": 3, "disagree": 0}, "mean_difference": 0.367, "mean_absolute_difference_as_percent_of_the_mean_size": 2.1, "mean_absolute_difference_in_changes_between_members_as_percent_of_their_mean_size": 14.3}, "PBEsol against r²SCAN+rVV10": {"on_each_member's_sign": {"agree": 3, "disagree": 0}, "on_each_pair's_order": {"agree": 3, "disagree": 0}, "mean_difference": 0.933, "mean_absolute_difference_as_percent_of_the_mean_size": 5.3, "mean_absolute_difference_in_changes_between_members_as_percent_of_their_mean_size": 14.3}, "LDA against r²SCAN+rVV10": {"on_each_member's_sign": {"agree": 3, "disagree": 0}, "on_each_pair's_order": {"agree": 3, "disagree": 0}, "mean_difference": 0.167, "mean_absolute_difference_as_percent_of_the_mean_size": 0.9, "mean_absolute_difference_in_changes_between_members_as_percent_of_their_mean_size": 14.3}, "HSE06 against r²SCAN+rVV10": {"on_each_member's_sign": {"agree": 3, "disagree": 0}, "on_each_pair's_order": {"agree": 3, "disagree": 0}, "mean_difference": -0.3, "mean_absolute_difference_as_percent_of_the_mean_size": 1.7, "mean_absolute_difference_in_changes_between_members_as_percent_of_their_mean_size": 0.0}}}]}